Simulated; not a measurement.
{"material": "HfNi₂Si₂ on Ge(110)", "family": "metallic compounds on silicon and germanium", "design": {"semiconductor": "Ge", "face": "(110)", "contact": "HfNi2Si2"}, "name": "HfNi₂Si₂ on Ge(110)", "semiconductor": "Ge", "semiconductor_face": "(110)", "contact": "HfNi2Si2", "contact_structure": "relaxed from COD 1539240", "contact_space_group": "I4/mmm", "spin": "none, so any magnetic order is left out", "terminating_element": null, "segregated_element": null, "method": "Periodic cells of alternating semiconductor and contact, each with two interfaces and its own orientation of the contact, which takes the strain. The learned potential PET-MAD chose each cell's endings and arrangement. Our DFT code then relaxed all but the semiconductor's middle in r²SCAN (PAW, 480 eV). A barrier joins r²SCAN's Fermi level to the bulk's HSE06 band edges through the electrostatic potential in that middle, with spin–orbit coupling in the valence edge. It and the interface energy are means of the cell's two interfaces. The interface energy is against the bulk semiconductor and the strained contact, whose strain energy is the learned potential's, at the chemical potentials given, which are in the middle of any range that is left free, and against the pure element for any added atoms. That with no reservoir has each cell at the potentials that favour it least, of those that the two crystals allow. A relaxation has settled once its forces are under 0.12 eV/Å and the next step promises under 0.03 eV, or once they are under 0.35 eV/Å and two steps have gained under 0.03 eV.", "check_against_measurements": {"summary": "This method failed its comparison with measurements on such contacts. Against published barriers of 12 compound contacts on Si and Ge, half of them sputtered nitrides and most with one reading, it was 0.30 eV off (root mean square). The difference between two contacts was 0.36 eV off, which is worse than the 0.26 eV of predicting none, and had the right sign in only 7 of 18 pairs that differ by 0.2 eV or more. Three of the nitrides, including the worst miss, had an amorphous layer at the interface, which the calculation lacks, but it fails without them too. SiGe and interface energies are unchecked. So these values are this method's, and aren't known to be a real contact's.", "properties": {}}, "known_limit": "In the comparison with measurements, six of the seven contacts on Ge whose electron barriers were calculated under 0.35 eV measure 0.49 to 0.60 eV. So a low calculated electron barrier on Ge, or a high one for holes, is probably not a real contact's.", "notes": ["every interface is clean and at 0 K; the search lets the outer 3 to 4 Å of each crystal mix, which for a reactive metal can take up most or all of the contact, as that may be only 11 Å thick", "the search is short and can miss the lowest arrangement, and the barriers have no image lowering or band bending", "the k-mesh is shifted to leave out the zone's centre, so states at a band's very edge aren't sampled; a negative barrier means that the Fermi level lies in the band, and its size is rough", "VASP supplied the band edges' small steps from the k-mesh to the true extrema, and the spin–orbit shift"], "caution": "Some of these results are doubtful; see the notes after them.", "electron_barrier_eV": 0.59, "hole_barrier_eV": 0.06, "hse06_band_gap_eV": 0.65, "interface_energy_J_per_m2": 1.29, "interface_energy_with_no_reservoir_J_per_m2": 1.74, "values_are": "means over the cells", "cells_without_a_result": 0, "barrier_standard_error_eV": 0.1, "barrier_standard_error_is": "from the 0.14 eV by which such a contact's cells usually scatter", "chemical_potentials_against_the_elements_eV": {"Ge": 0.0, "Hf": -1.29, "Ni": -0.65, "Si": -0.65}, "cells": [{"contact_face": "(112)", "contact_strains_percent": [3.5, 1.6], "area_angstrom2": 91.1, "formula": "Ge110Hf18Ni37Si32", "electron_barrier_eV": 0.6, "hole_barrier_eV": 0.05, "interface_energy_J_per_m2": 1.26, "k_mesh": [6, 2, 1], "largest_force_eV_per_angstrom": 0.085, "relaxation_settled": true, "thickest_mixed_layer_angstrom": 0.9, "contact_atoms": 87, "contact_atoms_over_3.6_angstrom_from_the_semiconductors": 54, "structure_from_the_learned_potential": {"lattice_angstrom": [[0.0, 5.676, 0.0], [-16.053, 0.0, 0.0], [-1.936, -2.73, 40.686]], "species": ["Si", "Si", "Si", "Ni", "Ni", "Ni", "Ni", "Ni", "Ni", "Hf", "Hf", "Hf", "Si", "Si", "Si", "Si", "Si", "Si", "Hf", "Ni", "Ni", "Hf", "Hf", "Ni", "Ni", "Ni", "Ni", "Ge", "Ge", "Ge", "Ni", "Ge", "Ge", "Ge", "Ge", "Ge", "Ge", "Ge", "Ge", "Ge", "Ge", "Ge", "Ge", "Ge", "Ge", "Ge", "Ge", "Ge", "Ge", "Ge", "Ge", "Ge", "Ge", "Ge", "Ge", "Ge", "Ge", "Ge", "Ge", "Ge", "Ge", "Ge", "Ge", "Ge", "Ge", "Ge", "Ge", "Ge", "Ge", "Ge", "Ge", "Ge", "Ge", "Ge", "Ge", "Ge", "Ge", "Ge", "Ge", "Ge", "Ge", "Ge", "Ge", "Ge", "Ge", "Ge", "Ge", "Ge", "Ge", "Ge", "Ge", "Ge", "Ge", "Ge", "Ge", "Ge", "Ge", "Ge", "Ge", "Ge", "Ge", "Ge", "Ge", "Ge", "Ge", "Ge", "Ge", "Ge", "Ge", "Ge", "Ge", "Ge", "Ge", "Ge", "Ge", "Ge", "Ge", "Ge", "Ge", "Ge", "Ge", "Ge", "Ge", "Ge", "Ge", "Ge", "Ge", "Ge", "Ge", "Ge", "Ge", "Ge", "Ge", "Ge", "Ge", "Ge", "Ge", "Ge", "Si", "Si", "Ni", "Ni", "Ni", "Ni", "Ni", "Ni", "Hf", "Hf", "Hf", "Si", "Si", "Si", "Si", "Si", "Si", "Hf", "Hf", "Hf", "Ni", "Ni", "Ni", "Ni", "Ni", "Ni", "Si", "Si", "Si", "Si", "Si", "Si", "Hf", "Hf", "Hf", "Ni", "Ni", "Ni", "Ni", "Ni", "Ni", "Si", "Si", "Si", "Si", "Si", "Si", "Hf", "Hf", "Hf", "Ni", "Ni", "Ni", "Ni", "Ni", "Ni", "Si", "Si", "Si"], "cartesian_positions_angstrom": [[-2.695, 4.662, -17.874], [-13.413, 4.669, -17.721], [-8.093, 4.681, -17.69], [-4.013, 2.887, -17.285], [-12.116, 2.86, -17.17], [-1.352, 2.885, -17.254], [-14.733, 2.851, -17.189], [-6.791, 2.844, -17.172], [-9.419, 2.867, -17.112], [-5.394, 5.669, -17.221], [-0.018, 5.675, -17.245], [-10.764, 0.042, -17.152], [-2.681, 1.071, -16.842], [-13.456, 1.059, -16.614], [-8.141, 1.077, -16.556], [-5.35, 3.305, -15.494], [-10.775, 3.313, -15.381], [-0.043, 3.306, -15.427], [-2.643, 4.406, -15.196], [-4.056, 1.451, -15.165], [-1.29, 1.427, -15.132], [-13.414, 4.324, -15.016], [-8.119, 4.425, -14.998], [-12.117, 1.554, -14.933], [-6.685, 1.538, -14.926], [-14.688, 1.634, -14.768], [-9.456, 1.59, -14.623], [-5.35, 5.372, -14.257], [-10.883, 5.424, -14.181], [-16.023, 5.44, -14.21], [-4.29, 3.234, -13.394], [-2.722, 1.291, -13.311], [-7.864, 0.898, -13.032], [-14.093, 2.564, -12.634], [-9.938, 2.674, -12.368], [-12.004, 4.12, -12.303], [-6.173, 2.578, -12.155], [-15.989, 4.188, -12.089], [-3.703, 5.013, -12.091], [-8.021, 4.236, -11.994], [-2.118, 3.067, -11.779], [-13.98, 1.445, -10.302], [-12.036, 5.581, -10.226], [-10.034, 1.361, -10.181], [-16.018, 0.058, -10.13], [-6.106, 1.423, -9.956], [-8.058, 5.588, -9.932], [-1.992, 1.517, -9.875], [-4.04, 0.155, -9.848], [-14.017, 2.797, -8.142], [-10.09, 2.764, -8.102], [-12.047, 4.271, -8.099], [-15.972, 4.321, -8.076], [-6.048, 2.855, -7.993], [-4.011, 4.239, -7.998], [-8.092, 4.189, -7.961], [-1.936, 2.928, -7.929], [-14.047, 1.419, -6.02], [-10.033, 1.419, -6.02], [-6.02, 1.419, -6.02], [-2.007, 1.419, -6.02], [-12.04, 0.0, -6.02], [-8.027, 0.0, -6.02], [-4.013, 0.0, -6.02], [0.0, 0.0, -6.02], [-12.04, 4.257, -4.013], [-8.027, 4.257, -4.013], [-4.013, 4.257, -4.013], [0.0, 4.257, -4.013], [-10.033, 2.838, -4.013], [-6.02, 2.838, -4.013], [-2.007, 2.838, -4.013], [-14.047, 2.838, -4.013], [-10.033, 1.419, -2.007], [-6.02, 1.419, -2.007], [-2.007, 1.419, -2.007], [-14.047, 1.419, -2.007], [-8.027, 0.0, -2.007], [-4.013, 0.0, -2.007], [0.0, 0.0, -2.007], [-12.04, 0.0, -2.007], [-8.027, 4.257, 0.0], [-4.013, 4.257, 0.0], [0.0, 4.257, 0.0], [-12.04, 4.257, 0.0], [-6.02, 2.838, 0.0], [-2.007, 2.838, 0.0], [-14.047, 2.838, 0.0], [-10.033, 2.838, 0.0], [-6.02, 1.419, 2.007], [-2.007, 1.419, 2.007], [-14.047, 1.419, 2.007], [-10.033, 1.419, 2.007], [-4.013, 0.0, 2.007], [0.0, 0.0, 2.007], [-12.04, 0.0, 2.007], [-8.027, 0.0, 2.007], [-4.013, 4.257, 4.013], [0.0, 4.257, 4.013], [-12.04, 4.257, 4.013], [-8.027, 4.257, 4.013], [-2.007, 2.838, 4.013], [-14.047, 2.838, 4.013], [-10.033, 2.838, 4.013], [-6.02, 2.838, 4.013], [-2.007, 1.419, 6.02], [-14.047, 1.419, 6.02], [-10.033, 1.419, 6.02], [-6.02, 1.419, 6.02], [0.0, 0.0, 6.02], [-12.04, 0.0, 6.02], [-8.027, 0.0, 6.02], [-4.013, 0.0, 6.02], [-2.006, 2.895, 7.965], [-6.031, 2.839, 8.023], [-14.044, 2.834, 8.031], [-10.037, 2.818, 8.035], [-4.033, 4.281, 8.047], [-16.035, 4.286, 8.053], [-8.028, 4.265, 8.076], [-12.046, 4.263, 8.079], [-2.006, 1.443, 9.899], [-10.034, 1.339, 10.002], [-3.998, 0.054, 10.04], [-6.004, 1.458, 10.047], [-14.065, 1.45, 10.059], [-0.022, 0.041, 10.063], [-12.094, 5.65, 10.152], [-7.972, 5.653, 10.147], [-10.038, 2.902, 11.86], [-2.029, 2.773, 11.879], [-5.851, 2.889, 12.055], [-14.203, 2.886, 12.065], [-3.871, 4.421, 12.136], [-0.148, 4.391, 12.161], [-8.007, 4.382, 12.33], [-12.065, 4.393, 12.345], [-10.017, 1.393, 13.8], [-4.726, 1.471, 13.798], [-15.285, 1.463, 13.824], [-3.419, 5.369, 14.285], [-0.536, 5.363, 14.299], [-8.639, 5.282, 14.399], [-11.391, 5.281, 14.41], [-13.991, 5.383, 14.474], [-6.015, 5.396, 14.468], [-1.973, 2.54, 14.509], [-12.692, 2.517, 14.561], [-7.342, 2.518, 14.55], [-4.674, 3.581, 14.932], [-15.337, 3.575, 14.95], [-10.014, 3.561, 15.009], [-1.978, 0.129, 16.006], [-12.668, 0.133, 16.193], [-7.356, 0.135, 16.173], [-4.666, 1.168, 16.66], [-10.016, 1.151, 16.72], [-15.353, 1.153, 16.696], [-3.282, 4.033, 16.639], [-0.658, 4.044, 16.664], [-6.034, 4.005, 16.685], [-13.991, 4.008, 16.715], [-11.372, 4.018, 16.737], [-8.656, 4.025, 16.732], [-1.97, 2.201, 17.187], [-7.346, 2.206, 17.251], [-12.684, 2.203, 17.268], [-4.644, 4.525, 18.377], [-10.016, 4.517, 18.473], [-15.364, 4.516, 18.433], [-7.338, 5.556, 18.957], [-12.691, 5.553, 18.991], [-1.976, 5.559, 18.89], [-3.327, 2.721, 18.91], [-8.712, 2.707, 18.976], [-14.041, 2.727, 18.989], [-5.966, 2.735, 18.95], [-11.334, 2.722, 18.998], [-0.608, 2.7, 18.924], [-4.652, 0.93, 19.435], [-10.026, 0.92, 19.52], [-15.348, 0.916, 19.487], [-7.34, 3.218, 20.687], [-12.689, 3.223, 20.737], [-1.964, 3.22, 20.649], [-10.03, 4.264, 21.275], [-15.346, 4.258, 21.244], [-4.648, 4.282, 21.127], [-6.043, 1.395, 21.156], [-11.378, 1.427, 21.263], [-0.64, 1.433, 21.217], [-8.674, 1.433, 21.255], [-13.998, 1.413, 21.238], [-3.248, 1.393, 21.142], [-7.37, 5.293, 21.746], [-12.68, 5.3, 21.796], [-1.939, 5.289, 21.709]]}, "structure_relaxed_in_r2scan": {"lattice_angstrom": [[0.0, 5.676, 0.0], [-16.053, 0.0, 0.0], [-1.899, -2.763, 40.641]], "species": ["Si", "Si", "Si", "Ni", "Ni", "Ni", "Ni", "Ni", "Ni", "Hf", "Hf", "Hf", "Si", "Si", "Si", "Si", "Si", "Si", "Hf", "Ni", "Ni", "Hf", "Hf", "Ni", "Ni", "Ni", "Ni", "Ge", "Ge", "Ge", "Ni", "Ge", "Ge", "Ge", "Ge", "Ge", "Ge", "Ge", "Ge", "Ge", "Ge", "Ge", "Ge", "Ge", "Ge", "Ge", "Ge", "Ge", "Ge", "Ge", "Ge", "Ge", "Ge", "Ge", "Ge", "Ge", "Ge", "Ge", "Ge", "Ge", "Ge", "Ge", "Ge", "Ge", "Ge", "Ge", "Ge", "Ge", "Ge", "Ge", "Ge", "Ge", "Ge", "Ge", "Ge", "Ge", "Ge", "Ge", "Ge", "Ge", "Ge", "Ge", "Ge", "Ge", "Ge", "Ge", "Ge", "Ge", "Ge", "Ge", "Ge", "Ge", "Ge", "Ge", "Ge", "Ge", "Ge", "Ge", "Ge", "Ge", "Ge", "Ge", "Ge", "Ge", "Ge", "Ge", "Ge", "Ge", "Ge", "Ge", "Ge", "Ge", "Ge", "Ge", "Ge", "Ge", "Ge", "Ge", "Ge", "Ge", "Ge", "Ge", "Ge", "Ge", "Ge", "Ge", "Ge", "Ge", "Ge", "Ge", "Ge", "Ge", "Ge", "Ge", "Ge", "Ge", "Ge", "Ge", "Si", "Si", "Ni", "Ni", "Ni", "Ni", "Ni", "Ni", "Hf", "Hf", "Hf", "Si", "Si", "Si", "Si", "Si", "Si", "Hf", "Hf", "Hf", "Ni", "Ni", "Ni", "Ni", "Ni", "Ni", "Si", "Si", "Si", "Si", "Si", "Si", "Hf", "Hf", "Hf", "Ni", "Ni", "Ni", "Ni", "Ni", "Ni", "Si", "Si", "Si", "Si", "Si", "Si", "Hf", "Hf", "Hf", "Ni", "Ni", "Ni", "Ni", "Ni", "Ni", "Si", "Si", "Si"], "cartesian_positions_angstrom": [[-2.725, 4.676, -17.853], [-13.461, 4.678, -17.704], [-8.16, 4.69, -17.682], [-3.988, 2.864, -17.325], [-12.176, 2.859, -17.138], [-1.395, 2.909, -17.223], [-14.759, 2.843, -17.166], [-6.91, 2.824, -17.22], [-9.472, 2.867, -17.086], [-5.414, 5.73, -17.273], [-0.04, 5.708, -17.224], [-10.832, 0.067, -17.135], [-2.689, 1.072, -16.804], [-13.49, 1.064, -16.568], [-8.191, 1.075, -16.524], [-5.394, 3.319, -15.663], [-10.81, 3.308, -15.361], [-0.095, 3.356, -15.431], [-2.745, 4.422, -15.15], [-4.12, 1.482, -15.179], [-1.353, 1.496, -15.065], [-13.454, 4.28, -15.02], [-8.086, 4.327, -14.975], [-12.184, 1.6, -14.851], [-6.723, 1.618, -14.919], [-14.755, 1.702, -14.748], [-9.468, 1.608, -14.525], [-5.435, 5.395, -14.419], [-10.945, 5.442, -14.197], [-16.071, 5.5, -14.212], [-4.707, 3.288, -13.516], [-2.876, 1.305, -13.298], [-7.821, 0.839, -13.018], [-13.974, 2.554, -12.648], [-9.937, 2.7, -12.339], [-11.955, 4.166, -12.269], [-6.242, 2.555, -11.998], [-15.861, 4.204, -12.108], [-3.584, 4.773, -12.153], [-8.025, 4.221, -11.898], [-1.919, 2.966, -11.792], [-13.95, 1.458, -10.284], [-12.007, 5.606, -10.191], [-10.011, 1.4, -10.143], [-15.974, 0.034, -10.121], [-6.043, 1.371, -9.887], [-8.047, 5.629, -9.881], [-1.942, 1.46, -9.868], [-3.974, 0.072, -9.925], [-13.998, 2.81, -8.131], [-10.077, 2.79, -8.076], [-12.032, 4.284, -8.081], [-15.963, 4.303, -8.067], [-6.008, 2.857, -7.974], [-3.98, 4.236, -8.005], [-8.065, 4.181, -7.949], [-1.925, 2.903, -7.94], [-14.047, 1.419, -6.02], [-10.033, 1.419, -6.02], [-6.02, 1.419, -6.02], [-2.007, 1.419, -6.02], [-12.04, 0.0, -6.02], [-8.027, 0.0, -6.02], [-4.013, 0.0, -6.02], [0.0, 0.0, -6.02], [-12.04, 4.257, -4.013], [-8.027, 4.257, -4.013], [-4.013, 4.257, -4.013], [0.0, 4.257, -4.013], [-10.033, 2.838, -4.013], [-6.02, 2.838, -4.013], [-2.007, 2.838, -4.013], [-14.047, 2.838, -4.013], [-10.033, 1.419, -2.007], [-6.02, 1.419, -2.007], [-2.007, 1.419, -2.007], [-14.047, 1.419, -2.007], [-8.027, 0.0, -2.007], [-4.013, 0.0, -2.007], [0.0, 0.0, -2.007], [-12.04, 0.0, -2.007], [-8.027, 4.257, 0.0], [-4.013, 4.257, 0.0], [0.0, 4.257, 0.0], [-12.04, 4.257, 0.0], [-6.02, 2.838, 0.0], [-2.007, 2.838, 0.0], [-14.047, 2.838, 0.0], [-10.033, 2.838, 0.0], [-6.02, 1.419, 2.007], [-2.007, 1.419, 2.007], [-14.047, 1.419, 2.007], [-10.033, 1.419, 2.007], [-4.013, 0.0, 2.007], [0.0, 0.0, 2.007], [-12.04, 0.0, 2.007], [-8.027, 0.0, 2.007], [-4.013, 4.257, 4.013], [0.0, 4.257, 4.013], [-12.04, 4.257, 4.013], [-8.027, 4.257, 4.013], [-2.007, 2.838, 4.013], [-14.047, 2.838, 4.013], [-10.033, 2.838, 4.013], [-6.02, 2.838, 4.013], [-2.007, 1.419, 6.02], [-14.047, 1.419, 6.02], [-10.033, 1.419, 6.02], [-6.02, 1.419, 6.02], [0.0, 0.0, 6.02], [-12.04, 0.0, 6.02], [-8.027, 0.0, 6.02], [-4.013, 0.0, 6.02], [-2.003, 2.894, 7.961], [-6.026, 2.841, 8.012], [-14.04, 2.837, 8.016], [-10.032, 2.796, 8.045], [-4.027, 4.273, 8.038], [-16.035, 4.276, 8.041], [-8.028, 4.244, 8.066], [-12.038, 4.242, 8.068], [-2.003, 1.452, 9.898], [-10.033, 1.314, 10.032], [-3.999, 0.058, 10.022], [-6.012, 1.447, 10.02], [-14.049, 1.441, 10.028], [-0.011, 0.05, 10.036], [-12.097, 5.622, 10.136], [-7.965, 5.626, 10.13], [-10.034, 2.911, 11.876], [-2.013, 2.79, 11.883], [-5.827, 2.876, 12.018], [-14.216, 2.872, 12.026], [-3.88, 4.432, 12.117], [-0.124, 4.411, 12.129], [-7.967, 4.383, 12.325], [-12.093, 4.391, 12.343], [-10.017, 1.362, 13.798], [-4.748, 1.487, 13.803], [-15.257, 1.48, 13.825], [-3.451, 5.369, 14.272], [-0.506, 5.366, 14.276], [-8.635, 5.256, 14.38], [-11.395, 5.259, 14.398], [-14.008, 5.373, 14.434], [-6.001, 5.38, 14.414], [-1.976, 2.599, 14.519], [-12.671, 2.567, 14.565], [-7.371, 2.571, 14.539], [-4.681, 3.59, 14.932], [-15.331, 3.586, 14.95], [-10.014, 3.575, 15.024], [-1.977, 0.155, 15.96], [-12.681, 0.165, 16.154], [-7.342, 0.171, 16.121], [-4.688, 1.194, 16.647], [-10.021, 1.153, 16.67], [-15.326, 1.177, 16.677], [-3.269, 4.057, 16.616], [-0.674, 4.065, 16.64], [-6.054, 4.033, 16.66], [-13.977, 4.039, 16.697], [-11.399, 4.058, 16.72], [-8.637, 4.08, 16.717], [-1.972, 2.214, 17.179], [-7.359, 2.236, 17.227], [-12.679, 2.229, 17.258], [-4.648, 4.541, 18.348], [-10.019, 4.529, 18.451], [-15.368, 4.53, 18.407], [-7.343, 5.576, 18.921], [-12.692, 5.554, 18.968], [-1.97, 5.565, 18.871], [-3.344, 2.741, 18.885], [-8.746, 2.704, 18.932], [-14.065, 2.743, 18.961], [-5.95, 2.753, 18.913], [-11.322, 2.737, 18.976], [-0.599, 2.715, 18.901], [-4.651, 0.946, 19.42], [-10.036, 0.928, 19.511], [-15.352, 0.93, 19.476], [-7.35, 3.224, 20.616], [-12.701, 3.219, 20.701], [-1.966, 3.226, 20.616], [-10.04, 4.247, 21.238], [-15.36, 4.258, 21.216], [-4.646, 4.272, 21.108], [-6.059, 1.406, 21.124], [-11.416, 1.42, 21.233], [-0.665, 1.434, 21.198], [-8.671, 1.462, 21.23], [-13.993, 1.413, 21.219], [-3.228, 1.399, 21.118], [-7.376, 5.312, 21.693], [-12.698, 5.294, 21.778], [-1.947, 5.288, 21.693]]}}, {"contact_face": "(112)", "contact_strains_percent": [6.3, -1.1], "area_angstrom2": 91.1, "formula": "Ge104Hf19Ni36Si30", "electron_barrier_eV": 0.58, "hole_barrier_eV": 0.07, "interface_energy_J_per_m2": 1.32, "rough_electron_barriers_at_the_semiconductors_upper_and_lower_faces_from_the_field_in_its_middle_eV": [0.64, 0.51], "k_mesh": [4, 2, 1], "largest_force_eV_per_angstrom": 0.064, "relaxation_settled": true, "thickest_mixed_layer_angstrom": 1.5, "contact_atoms": 85, "contact_atoms_over_3.6_angstrom_from_the_semiconductors": 52, "structure_from_the_learned_potential": {"lattice_angstrom": [[-8.027, 0.0, 0.0], [-4.013, -11.351, 0.0], [-1.207, -0.808, 39.069]], "species": ["Si", "Si", "Si", "Ni", "Ni", "Ni", "Ni", "Ni", "Ni", "Hf", "Hf", "Hf", "Si", "Si", "Si", "Si", "Si", "Si", "Hf", "Hf", "Hf", "Ni", "Ni", "Ni", "Ni", "Ni", "Ni", "Ge", "Ge", "Ge", "Ge", "Ge", "Ge", "Ge", "Ge", "Ge", "Ge", "Ge", "Ge", "Ge", "Ge", "Ge", "Ge", "Ge", "Ge", "Ge", "Ge", "Ge", "Ge", "Ge", "Ge", "Ge", "Ge", "Ge", "Ge", "Ge", "Ge", "Ge", "Ge", "Ge", "Ge", "Ge", "Ge", "Ge", "Ge", "Ge", "Ge", "Ge", "Ge", "Ge", "Ge", "Ge", "Ge", "Ge", "Ge", "Ge", "Ge", "Ge", "Ge", "Ge", "Ge", "Ge", "Ge", "Ge", "Ge", "Ge", "Ge", "Ge", "Ge", "Ge", "Ge", "Ge", "Ge", "Ge", "Ge", "Ge", "Ge", "Ge", "Ge", "Ge", "Ge", "Ge", "Ge", "Ge", "Ge", "Ge", "Ge", "Ge", "Ge", "Ge", "Ge", "Ge", "Ge", "Ge", "Ge", "Ge", "Ge", "Ge", "Ge", "Ge", "Ge", "Ge", "Ge", "Ge", "Hf", "Ge", "Ge", "Ge", "Ge", "Ge", "Ge", "Ge", "Ni", "Ni", "Ni", "Ni", "Ni", "Ni", "Hf", "Hf", "Hf", "Si", "Si", "Si", "Si", "Si", "Si", "Hf", "Hf", "Hf", "Ni", "Ni", "Ni", "Ni", "Ni", "Ni", "Si", "Si", "Si", "Si", "Si", "Si", "Hf", "Hf", "Hf", "Ni", "Ni", "Ni", "Ni", "Ni", "Ni", "Si", "Si", "Si", "Si", "Si", "Si", "Hf", "Hf", "Hf", "Ni", "Ni", "Ni", "Ni", "Ni", "Ni", "Si", "Si", "Si"], "cartesian_positions_angstrom": [[-1.382, -2.702, -16.814], [-5.354, -6.458, -16.779], [-9.379, -10.25, -16.762], [-7.181, -2.388, -16.241], [-9.039, -8.073, -16.201], [-1.092, -0.52, -16.194], [-5.06, -4.28, -16.215], [-3.142, -6.163, -16.161], [-7.152, -10.053, -16.166], [-4.035, -9.041, -16.209], [-4.12, -1.468, -16.213], [-8.14, -5.286, -16.185], [-6.85, -7.859, -15.676], [-6.866, -0.269, -15.624], [-2.923, -3.988, -15.587], [-6.449, -3.698, -14.598], [-10.292, -7.368, -14.491], [-6.46, -11.284, -14.351], [-1.089, -2.476, -14.152], [-5.21, -6.278, -14.07], [-9.166, -10.002, -14.067], [-5.964, -9.109, -14.074], [-4.208, -11.098, -13.925], [-6.169, -1.47, -13.82], [-8.078, -7.47, -13.766], [-4.279, -3.291, -13.75], [-2.383, -5.17, -13.74], [-3.77, -8.941, -13.24], [-7.994, -5.11, -13.241], [-4.036, -1.039, -12.813], [-7.937, -1.23, -12.102], [-6.185, -3.294, -12.149], [-2.477, -3.368, -12.081], [-6.324, -7.997, -12.048], [-3.406, -6.61, -12.004], [-9.218, -7.772, -11.658], [-3.898, -0.077, -10.327], [-6.013, -9.797, -10.211], [-9.808, -9.826, -10.195], [-8.212, -5.86, -10.097], [-11.937, -11.158, -10.126], [-6.168, -4.414, -9.938], [-2.105, -4.28, -9.845], [-4.077, -5.691, -9.827], [-4.01, -1.354, -8.134], [-8.001, -1.306, -8.098], [-9.986, -8.582, -8.044], [-6.06, -8.568, -8.05], [-8.04, -7.107, -7.992], [-6.035, -2.807, -8.058], [-1.989, -2.741, -7.985], [-4.018, -7.213, -7.954], [-10.033, -9.932, -6.02], [-6.02, -9.932, -6.02], [-6.02, -4.257, -6.02], [-2.007, -4.257, -6.02], [-8.027, -5.676, -6.02], [-4.013, -5.676, -6.02], [-8.027, -11.351, -6.02], [-4.013, -11.351, -6.02], [-8.027, -7.095, -4.013], [-4.013, -7.095, -4.013], [-4.013, -1.419, -4.013], [-8.027, -1.419, -4.013], [-6.02, -2.838, -4.013], [-2.007, -2.838, -4.013], [-6.02, -8.514, -4.013], [-10.033, -8.514, -4.013], [-6.02, -4.257, -2.007], [-2.007, -4.257, -2.007], [-6.02, -9.932, -2.007], [-10.033, -9.932, -2.007], [-8.027, -11.351, -2.007], [-4.013, -11.351, -2.007], [-4.013, -5.676, -2.007], [-8.027, -5.676, -2.007], [-4.013, -1.419, 0.0], [-8.027, -1.419, 0.0], [-4.013, -7.095, 0.0], [-8.027, -7.095, 0.0], [-6.02, -8.514, 0.0], [-10.033, -8.514, 0.0], [-2.007, -2.838, 0.0], [-6.02, -2.838, 0.0], [-6.02, -9.932, 2.007], [-10.033, -9.932, 2.007], [-2.007, -4.257, 2.007], [-6.02, -4.257, 2.007], [-4.013, -5.676, 2.007], [-8.027, -5.676, 2.007], [-4.013, -11.351, 2.007], [-8.027, -11.351, 2.007], [-4.013, -7.095, 4.013], [-8.027, -7.095, 4.013], [-8.027, -1.419, 4.013], [-4.013, -1.419, 4.013], [-2.007, -2.838, 4.013], [-6.02, -2.838, 4.013], [-10.033, -8.514, 4.013], [-6.02, -8.514, 4.013], [-2.007, -4.257, 6.02], [-6.02, -4.257, 6.02], [-10.033, -9.932, 6.02], [-6.02, -9.932, 6.02], [-4.013, -11.351, 6.02], [-8.027, -11.351, 6.02], [-8.027, -5.676, 6.02], [-4.013, -5.676, 6.02], [-4.007, -1.479, 8.007], [-10.028, -8.507, 7.968], [-3.98, -7.086, 8.013], [-8.042, -1.416, 8.059], [-6.01, -8.47, 8.02], [-8.049, -7.073, 8.038], [-6.038, -2.919, 8.108], [-1.992, -2.9, 8.136], [-7.965, -11.218, 9.853], [-4.085, -11.155, 9.966], [-10.031, -9.784, 10.051], [-6.075, -4.553, 10.035], [-3.895, -5.822, 10.127], [-6.077, -9.64, 10.19], [-1.978, -4.267, 10.268], [-8.114, -5.98, 10.276], [-8.244, -8.477, 11.707], [-2.779, -7.204, 11.979], [-8.046, -1.176, 12.039], [-6.228, -3.206, 12.019], [-3.734, -0.834, 12.056], [-2.162, -3.334, 12.735], [-6.357, -6.916, 13.008], [-10.364, -10.7, 13.081], [-1.966, -1.064, 13.659], [-8.05, -2.954, 13.724], [-8.102, -10.51, 13.759], [-4.15, -6.752, 13.823], [-6.009, -4.764, 13.818], [-10.12, -8.546, 13.836], [-9.056, -5.791, 13.932], [-5.18, -9.505, 13.961], [-5.124, -1.962, 14.051], [-3.766, -4.544, 14.202], [-7.846, -8.331, 14.384], [-7.837, -0.742, 14.504], [-3.338, -0.423, 15.48], [-7.347, -4.179, 15.506], [-3.404, -7.942, 15.554], [-2.091, -2.974, 16.053], [-6.171, -6.74, 16.068], [-10.158, -10.52, 16.087], [-3.066, -5.749, 16.027], [-5.088, -3.93, 16.058], [-7.109, -9.614, 16.08], [-9.212, -7.7, 16.092], [-1.202, -0.136, 16.103], [-7.05, -2.058, 16.121], [-8.872, -5.531, 16.639], [-4.895, -9.323, 16.665], [-4.834, -1.753, 16.708], [-4.424, -5.226, 17.78], [-8.445, -1.426, 17.79], [-8.46, -8.991, 17.79], [-7.171, -4.008, 18.33], [-3.169, -0.206, 18.352], [-3.191, -7.783, 18.351], [-4.127, -3.074, 18.357], [-4.143, -10.614, 18.348], [-8.169, -6.827, 18.341], [-2.213, -4.968, 18.343], [-6.24, -1.16, 18.37], [-6.254, -8.732, 18.353], [-5.948, -6.576, 18.887], [-1.921, -2.802, 18.88], [-9.961, -10.355, 18.905], [-9.52, -6.245, 20.066], [-5.495, -2.45, 20.057], [-5.5, -10.012, 20.057], [-4.276, -5.035, 20.605], [-8.283, -1.242, 20.613], [-8.259, -8.82, 20.6], [-9.218, -4.085, 20.583], [-5.201, -0.286, 20.61], [-5.202, -7.852, 20.6], [-7.306, -5.985, 20.6], [-3.281, -2.186, 20.591], [-11.314, -9.761, 20.614], [-3.01, -7.602, 21.18], [-7.01, -3.818, 21.144], [-2.987, -0.032, 21.164]]}, "structure_relaxed_in_r2scan": {"lattice_angstrom": [[-8.027, 0.0, 0.0], [-4.013, -11.351, 0.0], [-1.17, -0.771, 39.073]], "species": ["Si", "Si", "Si", "Ni", "Ni", "Ni", "Ni", "Ni", "Ni", "Hf", "Hf", "Hf", "Si", "Si", "Si", "Si", "Si", "Si", "Hf", "Hf", "Hf", "Ni", "Ni", "Ni", "Ni", "Ni", "Ni", "Ge", "Ge", "Ge", "Ge", "Ge", "Ge", "Ge", "Ge", "Ge", "Ge", "Ge", "Ge", "Ge", "Ge", "Ge", "Ge", "Ge", "Ge", "Ge", "Ge", "Ge", "Ge", "Ge", "Ge", "Ge", "Ge", "Ge", "Ge", "Ge", "Ge", "Ge", "Ge", "Ge", "Ge", "Ge", "Ge", "Ge", "Ge", "Ge", "Ge", "Ge", "Ge", "Ge", "Ge", "Ge", "Ge", "Ge", "Ge", "Ge", "Ge", "Ge", "Ge", "Ge", "Ge", "Ge", "Ge", "Ge", "Ge", "Ge", "Ge", "Ge", "Ge", "Ge", "Ge", "Ge", "Ge", "Ge", "Ge", "Ge", "Ge", "Ge", "Ge", "Ge", "Ge", "Ge", "Ge", "Ge", "Ge", "Ge", "Ge", "Ge", "Ge", "Ge", "Ge", "Ge", "Ge", "Ge", "Ge", "Ge", "Ge", "Ge", "Ge", "Ge", "Ge", "Ge", "Ge", "Ge", "Hf", "Ge", "Ge", "Ge", "Ge", "Ge", "Ge", "Ge", "Ni", "Ni", "Ni", "Ni", "Ni", "Ni", "Hf", "Hf", "Hf", "Si", "Si", "Si", "Si", "Si", "Si", "Hf", "Hf", "Hf", "Ni", "Ni", "Ni", "Ni", "Ni", "Ni", "Si", "Si", "Si", "Si", "Si", "Si", "Hf", "Hf", "Hf", "Ni", "Ni", "Ni", "Ni", "Ni", "Ni", "Si", "Si", "Si", "Si", "Si", "Si", "Hf", "Hf", "Hf", "Ni", "Ni", "Ni", "Ni", "Ni", "Ni", "Si", "Si", "Si"], "cartesian_positions_angstrom": [[-1.388, -2.689, -16.803], [-5.381, -6.448, -16.782], [-9.388, -10.253, -16.771], [-7.197, -2.383, -16.23], [-9.044, -8.082, -16.185], [-1.091, -0.507, -16.177], [-5.033, -4.275, -16.216], [-3.172, -6.161, -16.168], [-7.163, -10.073, -16.136], [-4.063, -9.022, -16.214], [-4.147, -1.469, -16.225], [-8.174, -5.296, -16.164], [-6.86, -7.856, -15.658], [-6.871, -0.27, -15.606], [-2.903, -4.002, -15.566], [-6.416, -3.68, -14.627], [-10.342, -7.369, -14.516], [-6.44, -11.288, -14.335], [-1.058, -2.49, -14.143], [-5.192, -6.247, -14.075], [-9.163, -9.988, -14.078], [-5.965, -9.11, -14.078], [-4.198, -11.08, -13.899], [-6.177, -1.486, -13.792], [-8.136, -7.473, -13.76], [-4.25, -3.306, -13.729], [-2.374, -5.201, -13.711], [-3.782, -8.919, -13.235], [-7.962, -5.105, -13.277], [-4.043, -1.025, -12.84], [-7.922, -1.2, -12.1], [-6.23, -3.331, -12.182], [-2.453, -3.386, -12.088], [-6.305, -7.947, -12.067], [-3.358, -6.651, -11.984], [-9.173, -7.767, -11.612], [-3.874, -0.085, -10.331], [-6.011, -9.779, -10.235], [-9.774, -9.828, -10.176], [-8.231, -5.855, -10.057], [-11.919, -11.136, -10.118], [-6.18, -4.426, -9.941], [-2.121, -4.277, -9.841], [-4.084, -5.703, -9.835], [-4.013, -1.362, -8.137], [-7.996, -1.302, -8.1], [-9.982, -8.574, -8.032], [-6.064, -8.573, -8.054], [-8.035, -7.109, -7.972], [-6.036, -2.81, -8.056], [-1.989, -2.731, -7.978], [-4.025, -7.216, -7.954], [-10.033, -9.932, -6.02], [-6.02, -9.932, -6.02], [-6.02, -4.257, -6.02], [-2.007, -4.257, -6.02], [-8.027, -5.676, -6.02], [-4.013, -5.676, -6.02], [-8.027, -11.351, -6.02], [-4.013, -11.351, -6.02], [-8.027, -7.095, -4.013], [-4.013, -7.095, -4.013], [-4.013, -1.419, -4.013], [-8.027, -1.419, -4.013], [-6.02, -2.838, -4.013], [-2.007, -2.838, -4.013], [-6.02, -8.514, -4.013], [-10.033, -8.514, -4.013], [-6.02, -4.257, -2.007], [-2.007, -4.257, -2.007], [-6.02, -9.932, -2.007], [-10.033, -9.932, -2.007], [-8.027, -11.351, -2.007], [-4.013, -11.351, -2.007], [-4.013, -5.676, -2.007], [-8.027, -5.676, -2.007], [-4.013, -1.419, 0.0], [-8.027, -1.419, 0.0], [-4.013, -7.095, 0.0], [-8.027, -7.095, 0.0], [-6.02, -8.514, 0.0], [-10.033, -8.514, 0.0], [-2.007, -2.838, 0.0], [-6.02, -2.838, 0.0], [-6.02, -9.932, 2.007], [-10.033, -9.932, 2.007], [-2.007, -4.257, 2.007], [-6.02, -4.257, 2.007], [-4.013, -5.676, 2.007], [-8.027, -5.676, 2.007], [-4.013, -11.351, 2.007], [-8.027, -11.351, 2.007], [-4.013, -7.095, 4.013], [-8.027, -7.095, 4.013], [-8.027, -1.419, 4.013], [-4.013, -1.419, 4.013], [-2.007, -2.838, 4.013], [-6.02, -2.838, 4.013], [-10.033, -8.514, 4.013], [-6.02, -8.514, 4.013], [-2.007, -4.257, 6.02], [-6.02, -4.257, 6.02], [-10.033, -9.932, 6.02], [-6.02, -9.932, 6.02], [-4.013, -11.351, 6.02], [-8.027, -11.351, 6.02], [-8.027, -5.676, 6.02], [-4.013, -5.676, 6.02], [-4.016, -1.475, 8.003], [-10.03, -8.506, 7.955], [-3.983, -7.085, 8.006], [-8.044, -1.423, 8.05], [-6.011, -8.473, 8.023], [-8.054, -7.074, 8.026], [-6.042, -2.916, 8.106], [-1.996, -2.893, 8.138], [-7.948, -11.208, 9.857], [-4.063, -11.168, 9.947], [-10.059, -9.76, 10.046], [-6.101, -4.569, 10.021], [-3.894, -5.821, 10.116], [-6.03, -9.65, 10.198], [-1.969, -4.272, 10.28], [-8.131, -6.028, 10.298], [-8.192, -8.566, 11.689], [-2.774, -7.195, 11.946], [-8.036, -1.119, 12.08], [-6.256, -3.252, 12.029], [-3.74, -0.845, 12.049], [-2.15, -3.377, 12.779], [-6.384, -6.961, 13.032], [-10.359, -10.729, 13.157], [-1.975, -1.094, 13.66], [-8.025, -2.953, 13.71], [-8.038, -10.533, 13.708], [-4.164, -6.766, 13.787], [-6.026, -4.795, 13.805], [-10.171, -8.528, 13.792], [-9.081, -5.828, 13.935], [-5.24, -9.533, 13.957], [-5.128, -1.973, 14.049], [-3.79, -4.566, 14.192], [-7.894, -8.361, 14.387], [-7.853, -0.774, 14.546], [-3.348, -0.422, 15.475], [-7.349, -4.194, 15.495], [-3.438, -7.945, 15.533], [-2.064, -2.968, 16.058], [-6.152, -6.763, 16.068], [-10.117, -10.518, 16.078], [-3.083, -5.748, 16.01], [-5.09, -3.954, 16.047], [-7.12, -9.612, 16.078], [-9.256, -7.716, 16.078], [-1.222, -0.134, 16.1], [-7.028, -2.086, 16.117], [-8.887, -5.545, 16.636], [-4.905, -9.332, 16.674], [-4.828, -1.772, 16.705], [-4.428, -5.219, 17.779], [-8.434, -1.419, 17.778], [-8.47, -8.97, 17.791], [-7.176, -4.002, 18.343], [-3.149, -0.21, 18.345], [-3.194, -7.769, 18.353], [-4.111, -3.069, 18.357], [-4.133, -10.614, 18.347], [-8.165, -6.815, 18.339], [-2.226, -4.967, 18.336], [-6.233, -1.162, 18.36], [-6.28, -8.73, 18.36], [-5.949, -6.574, 18.894], [-1.908, -2.802, 18.884], [-9.958, -10.36, 18.912], [-9.514, -6.217, 20.066], [-5.483, -2.428, 20.053], [-5.492, -9.986, 20.052], [-4.253, -5.015, 20.618], [-8.258, -1.229, 20.608], [-8.248, -8.803, 20.621], [-9.206, -4.06, 20.594], [-5.166, -0.266, 20.618], [-5.183, -7.827, 20.6], [-7.311, -5.96, 20.603], [-3.272, -2.172, 20.597], [-11.317, -9.748, 20.619], [-2.994, -7.596, 21.185], [-6.997, -3.8, 21.154], [-2.967, -0.018, 21.177]]}}], "notes_on_the_results": {"notes": ["at hole barriers under 0.02 eV the Fermi level is inside r²SCAN's own valence band, whose holes may hold the barrier up", "the search could add or remove atoms at the chemical potentials given, as if from a reservoir, and the interface energy includes what that gained; had the two crystals been their only source, with pure elements left over, the same cells would give 1.74 J/m², or less if those elements reacted in turn"]}, "run_times": ["structure search with the learned potential PET-MAD, 3 runs (156 to 197 atoms): 718 to 957 s each on 16 vCPUs (AMD EPYC).", "r²SCAN relaxation in our DFT code (197 atoms): 291 s on 60 vCPUs (AMD EPYC).", "r²SCAN single point in our DFT code (197 atoms): 822 s on 60 vCPUs (AMD EPYC).", "r²SCAN relaxation in our DFT code (189 atoms): 341 s on 16 vCPUs (AMD EPYC).", "r²SCAN single point in our DFT code (189 atoms): 229 s on 60 vCPUs (AMD EPYC)."]}